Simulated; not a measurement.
{"material": "Fm-3m TaN(100) on P6/mmm ThNi₂(10-10)", "family": "joints between two conductors", "design": {"substrate": "ThNi2", "film": "TaN Fm-3m", "fit": 1}, "method": "One abrupt interface between two stoichiometric slabs in vacuum, at 0 K, with the film strained to the substrate. Indices are on the axes of each space group's standard setting. Each crystal was relaxed beforehand in r²SCAN+rVV10 in VASP. The learned potential PET-MAD ranked its faces and endings, and with D3 chose the arrangement, and but for magnetic metals and some other magnets set the film's thinning and inner displacements and each slab's far face, which DFT holds as they are. r²SCAN+rVV10 in our DFT code (PAW, 480 eV, dipole correction) relaxed up to 6 Å on each side of the interface, and the same atoms of each slab alone, for up to three pairs of endings. The values are those of the pair with the highest work of separation less the cost of its two cuts, which is the potential's less what the bare slabs gain in DFT.", "check_against_measurements": {"summary": "The works were compared with published values for 30 pairs. The 6 pairs of solid elements, whose values rest on estimated surface energies, were 0.27 J/m² off (root mean square), but the 24 of a metal on a carbide, nitride or boride, mostly measured as liquid drops and then raised by 28% (the median by which the solid metals' calculated surface energies exceed their liquids' measured surface tensions), were 1.3 J/m² too high on average, and their differences hardly beat predicting none (1.15 against 1.26 J/m²). The work functions of 41 faces, nearly all of elements, were 0.31 eV off, and 0.11 eV too low on average. Works between other compounds, and the distance, are unchecked. About a fifth of the library was added after this comparison: most of its magnets, ordered alloys and semimetals, every crystal of over 24 atoms, and those with Pr, Nd or a noble gas.", "properties": {"work of separation": {"bar": "missed, with an error in a change of 1.18 J/m², against a bar of 0.45 and 1.44 for predicting no change", "least_change_taken_as_resolved": "1.45 J/m²"}, "contact potential": {"bar": "missed, with an error in a change of 0.41 eV, against a bar of 0.30 and 0.82 for predicting no change", "least_change_taken_as_resolved": "0.45 eV"}}}, "warnings": ["Nothing tests how far the two crystals would react in time, or whether this interface could be grown. Other faces, endings or oxygen contents can give very different values."], "caution": "Some of these results are doubtful; see the notes after them.", "substrate": {"formula": "ThNi2", "space_group": "P6/mmm", "lattice_lengths_A": [4.066, 4.066, 3.759], "face": "(10-10)", "cells_in_the_ending": 1, "outer_planes_before_relaxing": "Ni, Ni at 1.2 Å, Th at 2.3 Å", "on_the_relaxed_bare_face": "each element's outermost atom lies at a depth of 0.0 Å for Ni and 1.7 Å for Th", "bare_work_function_eV": 4.82}, "film": {"formula": "TaN", "space_group": "Fm-3m", "lattice_lengths_A": [4.389, 4.389, 4.389], "face": "(100)", "cells_in_the_ending": 1, "outer_planes_before_relaxing": "TaN, TaN at 2.2 Å", "on_the_relaxed_bare_face": "each element's outermost atom lies at a depth of 0.0 Å for N and 0.4 Å for Ta", "note": "The lattice lengths are the unstrained crystal's, and the bare levels the strained film's.", "bare_work_function_eV": 3.08}, "fit": "8 cells of TaN(100) on 5 of ThNi₂(10-10), with [010] along [1-21-6], in 76.4 Å² and 156 atoms; the film is strained by +3.6% and −4.2% in the plane and +0.5% along its normal", "values": {"work_of_separation_J_per_m2": 3.42, "shortest_distance_across_A": 1.93, "contact_potential_eV": -1.74}, "standard_errors": {}, "definitions": {"work_of_separation_J_per_m2": "The energy to part the interface into two relaxed slabs, with the film still strained.", "shortest_distance_across_A": "The shortest distance between an atom of the substrate and one of the film.", "contact_potential_eV": "The film's work function less the substrate's, on the bare faces that join."}, "search": ["the learned potential PET-MAD, with D3's dispersion, relaxed 30 placings of 3 pairs of endings, and has a work of separation of 3.09 J/m² for this one", "ThNi₂ ends, before relaxing and in one cell of its face, in Ni, Ni at 1.2 Å, Th at 2.3 Å", "TaN ends, before relaxing and in one cell of its face, in TaN, TaN at 2.2 Å"], "other_endings": ["in the same DFT with ThNi₂ ending in Ni, Th at 1.2 Å, Ni at 2.3 Å, which ranks 0.37 J/m² behind: contact potential −1.19 eV and work of separation 2.99 J/m², with a bare work function of 4.27 eV for ThNi₂ and N–Ni nearest across (its joined cell's furthest atom, of Ni, moved 0.91 Å)", "in the same DFT with ThNi₂ ending in Th, Ni at 1.2 Å, Ni at 2.3 Å, which ranks 1.46 J/m² behind: contact potential +0.05 eV and work of separation 2.00 J/m², with a bare work function of 3.03 eV for ThNi₂ and N–Th nearest across (its joined cell's furthest atom, of Ni, moved 0.68 Å)"], "bonding": "shortest distance across 1.93 Å (N–Ni, the film's atom first); contacts within 1.17 times their covalent radii and 0.7 Å of both atoms' shortest: N–Ni 7.9 per nm² at 1.93–2.10 Å, Ta–Ni 22.2 per nm² at 2.40–2.72 Å", "structure": {"cell_A": [[-7.517, 4.066, 0.0], [-3.759, -8.132, 0.0], [0.0, 0.0, 38.4]], "symbols": "Th Ni Ni Th Ni Ni Th Ni Ni Th Ni Ni Th Ni Ni Th Ni Ni Th Ni Ni Th Ni Ni Th Ni Ni Th Ni Ni Th Ni Ni Th Ni Ni Th Ni Ni Th Ni Ni Th Ni Ni Th Ni Ni Th Ni Ni Th Ni Ni Th Ni Ni Th Ni Ni Ta N Ta N Ta N Ta N Ta N Ta N Ta N Ta N Ta N Ta N Ta N Ta N Ta N Ta N Ta N Ta N Ta N Ta N Ta N Ta N Ta N Ta N Ta N Ta N Ta N Ta N Ta N Ta N Ta N Ta N Ta N Ta N Ta N Ta N Ta N Ta N Ta N Ta N Ta N Ta N Ta N Ta N Ta N Ta N Ta N Ta N Ta N Ta N", "substrate_atoms": 60, "positions_from_the_learned_potential_A": [[-7.51, 0.0, 6.61], [-5.64, -2.04, 7.26], [-5.63, -0.01, 8.64], [-7.52, -2.04, 9.88], [-5.64, -4.07, 11.0], [-5.64, -2.03, 12.15], [-7.52, -0.0, 13.33], [-5.71, -1.54, 14.62], [-5.43, 0.29, 16.4], [-7.55, -1.75, 16.88], [-4.1, -4.27, 17.6], [-6.16, -3.41, 18.75], [-11.27, -4.06, 6.61], [-5.64, 2.03, 7.26], [-9.39, -4.07, 8.64], [-7.52, 2.03, 9.88], [-5.64, -0.0, 11.0], [-5.64, 2.03, 12.15], [-7.52, 4.07, 13.33], [-5.54, 1.84, 14.53], [-9.16, -4.23, 15.82], [-7.73, 1.87, 16.28], [-4.4, 0.53, 18.74], [-5.76, 2.29, 17.9], [-3.75, 0.0, 6.61], [-1.88, -2.04, 7.26], [-1.88, -0.01, 8.64], [-3.76, -2.04, 9.88], [-1.88, -4.07, 11.0], [-1.88, -2.03, 12.15], [-3.76, -0.0, 13.33], [-2.12, -2.18, 14.48], [-1.95, 0.04, 15.38], [-3.91, -1.74, 16.98], [-1.92, -3.26, 18.04], [-8.0, 2.69, 18.82], [-7.51, -4.06, 6.61], [-5.64, -6.11, 7.26], [-5.63, -4.07, 8.64], [-3.76, 2.03, 9.88], [-1.88, -0.0, 11.0], [-5.64, -6.1, 12.15], [-7.52, -4.07, 13.33], [-5.53, -5.92, 14.48], [-5.41, -3.73, 15.6], [-7.04, -5.63, 16.76], [-2.11, -0.0, 17.79], [-5.2, -5.98, 18.86], [-3.75, -4.06, 6.61], [-9.4, -2.04, 7.26], [-9.39, -0.01, 8.64], [-3.76, -6.1, 9.88], [-9.4, -4.07, 11.0], [-9.4, -2.03, 12.15], [-3.76, -4.07, 13.33], [-9.32, -2.14, 14.53], [-2.34, -4.24, 15.84], [-3.57, -6.81, 16.75], [-8.74, -3.69, 18.57], [-9.86, -1.43, 18.81], [-7.99, 2.77, 31.43], [-8.93, 0.74, 31.79], [-8.94, 0.86, 29.51], [-8.01, 2.9, 29.26], [-8.01, 2.82, 27.05], [-8.96, 0.77, 27.24], [-8.88, 0.98, 24.97], [-0.46, -0.97, 24.97], [-8.08, 2.75, 22.87], [-8.97, 0.71, 22.7], [-8.93, 0.81, 20.43], [-8.02, 2.84, 20.77], [-4.23, 0.74, 31.43], [-5.17, -1.3, 31.79], [-5.18, -1.17, 29.51], [-4.25, 0.87, 29.26], [-4.25, 0.78, 27.05], [-5.2, -1.26, 27.24], [-5.12, -1.06, 24.96], [-4.22, 1.06, 24.94], [-4.32, 0.71, 22.83], [-5.22, -1.33, 22.63], [-5.25, -1.28, 20.38], [-4.24, 0.8, 20.69], [-8.93, -4.34, 31.43], [-6.11, 1.75, 31.79], [-6.12, 1.88, 29.51], [-8.94, -4.21, 29.26], [-8.95, -4.3, 27.05], [-6.14, 1.79, 27.24], [-6.26, 1.72, 24.95], [-9.04, -4.45, 24.94], [-8.88, -4.16, 22.83], [-6.1, 1.94, 22.68], [-6.13, 1.82, 20.35], [-8.97, -4.26, 20.7], [-9.87, -1.3, 31.43], [-10.81, -3.33, 31.79], [-10.82, -3.2, 29.51], [-9.88, -1.16, 29.26], [-9.89, -1.25, 27.05], [-10.84, -3.29, 27.24], [-10.76, -3.09, 24.97], [-2.34, -5.04, 24.96], [-9.96, -1.33, 22.86], [-10.86, -3.35, 22.66], [-10.84, -3.32, 20.35], [-9.89, -1.21, 20.76], [-5.17, -6.38, 31.43], [-2.36, -0.28, 31.79], [-2.36, -0.16, 29.51], [-5.19, -6.25, 29.26], [-5.19, -6.33, 27.05], [-2.38, -0.24, 27.24], [-2.51, -0.31, 24.96], [-5.28, -6.48, 24.94], [-5.13, -6.21, 22.82], [-2.35, -0.11, 22.68], [-2.37, -0.21, 20.29], [-5.2, -6.32, 20.74], [-6.11, -3.33, 31.43], [-7.05, -5.36, 31.79], [-7.06, -5.24, 29.51], [-6.13, -3.2, 29.26], [-6.13, -3.28, 27.05], [-7.08, -5.33, 27.24], [-7.0, -5.13, 24.96], [-6.1, -3.0, 24.95], [-6.2, -3.37, 22.85], [-7.11, -5.39, 22.64], [-7.16, -5.3, 20.37], [-6.12, -3.31, 20.72], [-7.05, -0.28, 31.43], [-7.99, -2.31, 31.79], [-8.0, -2.19, 29.51], [-7.07, -0.15, 29.26], [-7.07, -0.23, 27.05], [-8.02, -2.28, 27.24], [-8.14, -2.34, 24.96], [-7.16, -0.38, 24.94], [-6.98, -0.1, 22.82], [-7.96, -2.12, 22.67], [-7.97, -2.19, 20.43], [-7.05, -0.17, 20.65], [-3.29, -2.31, 31.43], [-4.23, -4.34, 31.79], [-4.24, -4.22, 29.51], [-3.31, -2.18, 29.26], [-3.32, -2.26, 27.05], [-4.26, -4.31, 27.24], [-4.38, -4.37, 24.95], [-3.4, -2.41, 24.95], [-3.24, -2.13, 22.83], [-4.21, -4.17, 22.66], [-4.17, -4.16, 20.34], [-3.3, -2.18, 20.69]], "relaxed_positions_A": [[-7.51, 0.0, 6.61], [-5.64, -2.04, 7.26], [-5.63, -0.01, 8.64], [-7.52, -2.04, 9.88], [-5.64, -4.07, 11.0], [-5.64, -2.03, 12.15], [-7.52, 0.0, 13.33], [-5.7, -1.6, 14.63], [-5.46, 0.26, 16.37], [-7.54, -1.74, 16.99], [-4.1, -4.21, 17.66], [-6.2, -3.44, 18.79], [-11.27, -4.06, 6.61], [-5.64, 2.03, 7.26], [-9.39, -4.07, 8.64], [-7.52, 2.03, 9.88], [-5.64, -0.0, 11.0], [-5.64, 2.03, 12.15], [-7.52, 4.07, 13.33], [-5.55, 1.98, 14.52], [-9.12, -4.19, 15.98], [-7.71, 1.88, 16.3], [-4.39, 0.44, 18.75], [-5.76, 2.18, 17.89], [-3.75, 0.0, 6.61], [-1.88, -2.04, 7.26], [-1.88, -0.01, 8.64], [-3.76, -2.04, 9.88], [-1.88, -4.07, 11.0], [-1.88, -2.03, 12.15], [-3.76, 0.0, 13.33], [-2.08, -2.18, 14.46], [-1.94, 0.03, 15.4], [-3.83, -1.72, 17.0], [-1.85, -3.35, 18.06], [-8.0, 2.66, 18.81], [-7.51, -4.06, 6.61], [-5.64, -6.11, 7.26], [-5.63, -4.07, 8.64], [-3.76, 2.03, 9.88], [-1.88, -0.0, 11.0], [-5.64, -6.1, 12.15], [-7.52, -4.07, 13.33], [-5.54, -5.92, 14.48], [-5.39, -3.77, 15.64], [-7.05, -5.66, 16.81], [-2.01, 0.08, 17.82], [-5.17, -5.93, 18.91], [-3.75, -4.06, 6.61], [-9.4, -2.04, 7.26], [-9.39, -0.01, 8.64], [-3.76, -6.1, 9.88], [-9.4, -4.07, 11.0], [-9.4, -2.03, 12.15], [-3.76, -4.07, 13.33], [-9.29, -2.16, 14.54], [-2.25, -4.21, 15.85], [-3.55, -6.72, 16.73], [-8.8, -3.78, 18.67], [-9.85, -1.49, 18.84], [-7.98, 2.77, 31.46], [-8.92, 0.74, 31.82], [-8.93, 0.87, 29.54], [-8.0, 2.9, 29.29], [-8.0, 2.82, 27.07], [-8.95, 0.78, 27.27], [-8.83, 0.93, 25.0], [-0.4, -0.97, 24.99], [-8.1, 2.73, 22.91], [-8.96, 0.67, 22.75], [-8.91, 0.78, 20.41], [-8.03, 2.81, 20.79], [-4.22, 0.74, 31.46], [-5.16, -1.29, 31.82], [-5.17, -1.17, 29.54], [-4.24, 0.87, 29.29], [-4.25, 0.79, 27.07], [-5.19, -1.26, 27.27], [-5.08, -1.1, 25.0], [-4.16, 1.07, 24.98], [-4.34, 0.68, 22.89], [-5.2, -1.36, 22.69], [-5.21, -1.32, 20.41], [-4.26, 0.75, 20.72], [-8.92, -4.34, 31.46], [-6.1, 1.76, 31.82], [-6.11, 1.88, 29.54], [-8.94, -4.21, 29.29], [-8.94, -4.29, 27.07], [-6.13, 1.79, 27.27], [-6.24, 1.68, 25.01], [-9.04, -4.56, 24.98], [-8.85, -4.19, 22.9], [-6.1, 1.92, 22.71], [-6.09, 1.86, 20.34], [-8.95, -4.27, 20.71], [-9.86, -1.29, 31.46], [-10.8, -3.32, 31.82], [-10.81, -3.2, 29.54], [-9.87, -1.16, 29.29], [-9.88, -1.24, 27.07], [-10.83, -3.29, 27.27], [-10.72, -3.13, 25.02], [-2.28, -5.03, 24.99], [-9.99, -1.34, 22.91], [-10.84, -3.38, 22.7], [-10.85, -3.36, 20.41], [-9.91, -1.21, 20.8], [-5.16, -6.37, 31.46], [-2.35, -0.27, 31.82], [-2.35, -0.15, 29.54], [-5.18, -6.24, 29.29], [-5.18, -6.33, 27.07], [-2.37, -0.24, 27.27], [-2.49, -0.35, 25.01], [-5.28, -6.59, 24.98], [-5.1, -6.22, 22.89], [-2.36, -0.13, 22.75], [-2.36, -0.19, 20.27], [-5.21, -6.39, 20.79], [-6.1, -3.32, 31.46], [-7.04, -5.36, 31.82], [-7.05, -5.23, 29.54], [-6.12, -3.19, 29.29], [-6.12, -3.28, 27.07], [-7.07, -5.32, 27.27], [-6.96, -5.17, 25.01], [-6.04, -2.99, 24.99], [-6.22, -3.39, 22.91], [-7.09, -5.42, 22.69], [-7.14, -5.37, 20.43], [-6.12, -3.32, 20.78], [-7.04, -0.28, 31.46], [-7.98, -2.31, 31.82], [-7.99, -2.18, 29.54], [-7.06, -0.14, 29.29], [-7.06, -0.23, 27.07], [-8.01, -2.27, 27.27], [-8.12, -2.38, 25.0], [-7.16, -0.49, 24.98], [-6.97, -0.13, 22.89], [-7.99, -2.14, 22.71], [-7.96, -2.19, 20.45], [-7.03, -0.19, 20.71], [-3.29, -2.31, 31.46], [-4.23, -4.34, 31.82], [-4.23, -4.22, 29.54], [-3.3, -2.18, 29.29], [-3.31, -2.26, 27.07], [-4.25, -4.31, 27.27], [-4.36, -4.41, 25.0], [-3.4, -2.52, 24.99], [-3.21, -2.16, 22.89], [-4.23, -4.18, 22.71], [-4.17, -4.14, 20.36], [-3.27, -2.19, 20.71]], "largest_force_eV_per_A": 0.05}, "notes_on_the_results": {"known_limit": "No atom of ThNi₂ moved so far in the joined cell, so that slab may have rearranged differently there, or not at all.", "warnings": ["The joined cell has rearranged, moving an atom of Ni in ThNi₂ by 1.6 Å, and another search could end elsewhere.", "Alone, the slab of ThNi₂ has rearranged, moving an atom of Ni by 2.5 Å, much as in the joined cell. Its bare levels are that slab's, and the work is measured against it."]}, "run_times": ["structure search with the learned potential PET-MAD and D3 (156 atoms): 374 s on 16 vCPUs (AMD EPYC).", "r²SCAN+rVV10 relaxation of a slab in our DFT code, 8 runs (60 to 156 atoms): 145 to 1,798 s each on 16 vCPUs (Intel Xeon).", "r²SCAN+rVV10 single point of a slab in our DFT code, 7 runs (60 to 156 atoms): 105 to 1,756 s each on 16 vCPUs (Intel Xeon)."]}